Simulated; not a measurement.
{"formula": "Tl2MnSnF6", "space_group": "R-3", "property": "effective masses", "method": {"name": "r²SCAN+U without spin–orbit coupling or phonons, as the bare bands' conductivity masses, averaged over each edge's carriers at 300 K", "program": "The DFT code and BoltzTraP2 26.3.1", "known_error": "We have no test on magnets, whose masses depend strongly on the functional and the U."}, "notes": ["A carrier's mass is the harmonic mean over directions.", "The distance to the next band is the least at one k-point, among the states within 0.1 eV of the edge.", "The masses are averaged over magnetic domains.", "Spin–orbit coupling on its heavy atoms can change the masses markedly.", "The moments are held in their order, which a real crystal may have lost at 300 K. Another order, even of nearly the same energy, can halve or double a heavy mass.", "These masses can depend strongly on the U, and with the same U two codes differed by a quarter in one of our tests. Real carriers in such a crystal may hop as small polarons, which are left out.", "The remaining notes are on the crystal's structure and ground state.", "In our tests on five chlorides and bromides, the gap in r²SCAN with a U was up to 1.5 eV too narrow. We have tested no fluoride, whose gap may be several eV too narrow.", "With spin–orbit coupling a gap in r²SCAN+U is usually too narrow, so it needn't be nearer the real one than the gap without.", "r²SCAN+U can choose the wrong magnetic order, or give one to a crystal that really has none."], "structure": {"cell": {"a": 6.375, "c": 14.838}, "sites": [["Tl", "6c", 0, 0, 0.2428], ["Mn", "3a", 0, 0, 0], ["Sn", "3b", 0, 0, 0.5], ["F", "18f", 0.0313, 0.4606, 0.7515]], "relaxed_in": "r²SCAN+U (U = 1.7 eV on Mn)", "starting_structure": "a calculated one from the Alexandria database"}, "values": {"electron_mass_mₑ": 0.95, "electron_masses_by_direction_mₑ": {"in the ab plane": 1.3, "along c": 0.64}, "electron_density_of_states_mass_mₑ": 2.9, "effective_density_of_conduction_states_at_300_K_per_cm3": 1.2e+20, "distance_to_the_next_conduction_band_of_its_spin_eV": 0.09, "hole_mass_mₑ": 1.9, "hole_masses_by_direction_mₑ": {"in the ab plane": 1.8, "along c": 2.1}, "hole_density_of_states_mass_mₑ": 2.0, "effective_density_of_valence_states_at_300_K_per_cm3": 7.4e+19, "distance_to_the_next_valence_band_of_its_spin_eV": 0.41}, "ground_state": {"method": "r²SCAN+U", "program": "dft", "energy_above_hull_meV_per_atom": 80, "magnetic_order": "antiferromagnetic"}, "notes_on_the_results": {"notes": ["The magnetic cell is twice as large as the crystal's primitive cell. That folds the bands, so the next band can be the same one, brought from another wavevector."]}, "run_times": {"this_property": ["r²SCAN+U single point with band energies, 6 runs (20 atoms, 108 k-points, spin-polarised): from 31 s (bands at 1 k-point) to 2.0 min (bands at 320 k-points) on 16 vCPUs (Intel Xeon), summing to 8.4 min.", "BoltzTraP2, band interpolation and Boltzmann transport (20 atoms, 8 bands, 617 irreducible k-points): 10 s on 4 vCPUs (AMD EPYC).", "Together these used 2.3 vCPU-hours."]}}